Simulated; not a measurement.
{"formula": "LiSbF4", "space_group": "P2_13", "property": "refractive index and optical absorption", "method": {"name": "r²SCAN by independent particles, moved to HSE06's gap, without excitons, local fields, phonons or spin–orbit coupling", "program": "dft", "known_error": "In our tests on 54 crystals with direct gaps over 1.2 eV, it missed the refractive index measured below the gap by 3% on average, while Abbe numbers were about a quarter too high, and absorption near the edge was often only half the measured."}, "notes": ["The onsets rest on HSE06's gap, which is too narrow in such halides, and leave out excitons, which lower a real edge and so take back part of that error. In our tests on five, that gap lay from 1.5 eV under the measured edge of absorption to 0.3 above it.", "Coordinates of k are in the reciprocal axes of the conventional cell.", "The remaining notes are on the crystal's structure and ground state.", "The gap of a halide in r²SCAN is typically 25 to 35% too narrow, by our tests."], "caution": "Some of these results are doubtful; see the notes after them.", "structure": {"cell": {"a": 6.845}, "sites": [["Li", "4a", 0.0837, 0.0837, 0.0837], ["Sb", "4a", 0.3999, 0.3999, 0.3999], ["F", "4a", 0.928, 0.928, 0.928], ["F", "12b", 0.039, 0.6252, 0.1806]], "relaxed_in": "r²SCAN", "starting_structure": "a calculated one from the Materials Project"}, "values": {"refractive_index_at_long_wavelengths": 1.62, "electronic_permittivity": 2.61, "refractive_index_at_589_nm": 1.64, "abbe_number": 42, "onset_of_direct_absorption_at_1_per_μm_eV": 6.78, "onset_above_band_gap_eV": 0.1, "onset_of_direct_absorption_at_10_per_μm_eV": 6.78, "direct_absorption_at_589_nm_per_μm": 0, "efficiency_of_an_ideal_solar_cell_0.5_μm_thick_by_direct_absorption_percent": 0.0}, "ground_state": {"method": "r²SCAN", "program": "dft", "energy_above_hull_meV_per_atom": 0, "magnetic_order": "none"}, "notes_on_the_results": {"notes": ["Every transition is moved up by 0.89 eV, which makes the least direct gap 6.78 eV, as in HSE06. The band gap in HSE06 is 6.68 eV, and without phonons nothing is absorbed between the two.", "The transition across r²SCAN's least direct gap, at a point near k = (0.4, 0.4, 0), is allowed: its Kane energy 2|p|²/m is 1.22 eV, as a mean over polarisations. That is summed over the 2 transitions within about 0.03 eV of the lowest.", "Up to 14 eV, the mean ε₂, smoothed, has 8 peaks, of which the lowest in energy and the most prominent are 3.7 at 6.9 eV, 3.9 at 7.3 eV, 3.5 at 8.1 eV and 3.9 at 8.8 eV.", "Spin–orbit coupling, which is left out, narrows the least direct gap by 0.09 eV, and may move the onsets by as much.", "The remaining notes are on the crystal's structure and ground state.", "Learned potentials relaxed some other structures of this formula and put them higher, and DFT didn't calculate them, so one may still be lower."]}, "run_times": {"this_property": ["HSE06 single point with band energies (24 atoms, 3×3×3 k-mesh, bands at 5 k-points): 39 s on 16 vCPUs (AMD EPYC).", "r²SCAN single point with independent-particle optics, 2 runs (24 atoms, 54 k-points): 34 s (1 k-point for the optics, 49 empty bands) and 8.0 min (75 empty bands) on 4 vCPUs (AMD EPYC).", "Together these used 45 vCPU-minutes."]}}